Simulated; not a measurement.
{"formula": "C12H16O2", "space_group": "P2_1/c", "property": "spin–orbit splittings at the band edges", "method": {"name": "r²SCAN with spin–orbit coupling", "program": "dft", "known_error": "In our tests on 11 semiconductors with no atom heavier than tellurium, r²SCAN's split-off energies were typically 5% under the measured ones (in Carrier and Wei, arXiv:cond-mat/0403409), while its gaps are usually too narrow, and its spin splittings have had only one test against measurement (Sakano et al., arXiv:1205.3005)."}, "notes": ["The bands, and so the gap, were made self-consistent with spin–orbit coupling, with no atom moved.", "The crystal has an inversion, which with time reversal keeps every level twofold, so no band's spins are split.", "Coordinates of k are in the reciprocal axes of the conventional cell.", "The remaining notes are on the crystal's structure and ground state.", "In a crystal of molecules, the gap in r²SCAN+rVV10 was typically 35 to 45% narrower than by G₀W₀ in our tests."], "values": {"r²SCAN_gap_without_the_coupling_eV": 3.76, "r²SCAN_gap_with_the_coupling_eV": 3.76, "valence_top_at": "near k = (0.42, 0, −0.17)", "conduction_bottom_at": "Γ", "valence_spin_splitting_meV": 0, "valence_spin_splitting_coefficient_α_eV_Å": 0, "conduction_spin_splitting_meV": 0, "conduction_spin_splitting_coefficient_α_eV_Å": 0}, "structure": {"cell": {"a": 6.97, "b": 6.235, "c": 11.767, "beta": 115.76}, "sites": [["C", "4e", 0.0038, 0.0715, 0.317], ["C", "4e", 0.0879, 0.0951, 0.4587], ["C", "4e", 0.1122, 0.6355, 0.0183], ["C", "4e", 0.2366, 0.5692, 0.2439], ["C", "4e", 0.2757, 0.2462, 0.5134], ["C", "4e", 0.302, 0.6699, 0.1475], ["H", "4e", 0.0962, 0.7643, 0.9518], ["H", "4e", 0.229, 0.0944, 0.972], ["H", "4e", 0.2845, 0.0994, 0.7635], ["H", "4e", 0.2987, 0.652, 0.3344], ["H", "4e", 0.3343, 0.2385, 0.1153], ["H", "4e", 0.3245, 0.6578, 0.6652], ["H", "4e", 0.4056, 0.1895, 0.4928], ["H", "4e", 0.4505, 0.6038, 0.1521], ["O", "4e", 0.1151, 0.0511, 0.2616]], "relaxed_in": "r²SCAN+rVV10", "starting_structure": "a measured one from the Crystallography Open Database"}, "ground_state": {"method": "r²SCAN+rVV10", "program": "dft", "energy_above_hull_meV_per_atom": 147, "magnetic_order": "none"}, "notes_on_the_results": {"notes": ["Without the coupling, neither edge is a threefold level that lies clear of the other bands, so no split-off energy is given.", "The remaining notes are on the crystal's structure and ground state.", "Its volume ends 6% smaller than in the measured structure from which it began. The calculation leaves out thermal and zero-point expansion."]}, "run_times": {"this_property": ["r²SCAN single point, 2 runs (60 atoms): 9 s (24 k-points) and 15 s (90 k-points) on 16 vCPUs (Intel Xeon).", "r²SCAN single point with band energies, 3 runs (60 atoms, 24 k-points): from 9 s (bands at 10 k-points) to 28 s (bands at 76 k-points) on 16 vCPUs (Intel Xeon), summing to 52 s.", "r²SCAN+SOC single point with band energies (60 atoms, 24 k-points, with a search for the band edges over many further k-points): 21 s on 16 vCPUs (Intel Xeon).", "Together these used 26 vCPU-minutes."]}}